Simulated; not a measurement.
{"formula": "Ca4N2S", "space_group": "Cmcm", "property": "lattice thermal conductivity", "of": {"temperature_K": 300}, "method": {"name": "the phonons' Boltzmann equation with three-phonon, four-phonon and isotope scattering, and wave-like tunnelling between branches, on forces from r²SCAN", "program": "The DFT code, phono3py 4.13 and FourPhonon 1.3, with our own scripts for the force constants", "known_error": "In our test of r²SCAN near 300 K on 44 crystals that are bonded in three dimensions, it lay typically 13% above single crystals' measured values and 50% above polycrystals', and one in ten was off by a factor of 2."}, "notes": ["The crystal is taken as perfectly ordered, and any mixing of its elements on one kind of site, as in a solid solution, would usually lower the conductivity, and greatly if their masses differ widely.", "The conductivity is a mean over directions, for the perfect lattice as it is at 0 K, whether or not that survives to this temperature.", "The force constants were fitted to the forces in 100 randomly displaced supercells, with Born charges found by perturbation theory with r²SCAN.", "The strongest bonds set the cubic forces' share, which says little of a loosely held atom.", "The carriers' medians are weighted by the heat that each mode carries, and that of the free path needn't be the product of the other two. These medians follow whichever modes still carry the heat, so more scattering can raise them.", "Branches are counted from the lowest at each wavevector.", "The phonons' mesh has 650 wavevectors, and a listed mode's share of the heat is that of all its equivalent wavevectors together. The modes nearest Γ also stand for the longer waves that the mesh misses, so their shares, and those of the lowest frequencies, depend on the mesh.", "Tunnelling between branches is in the conductivity, and is left out of the shares of the heat and of the medians.", "An element's sites are numbered in the order in which the structure lists them.", "Wavevectors q are in the reciprocal axes of the conventional cell.", "The remaining notes are on the crystal's structure and ground state.", "The gap in r²SCAN is typically 20 to 30% too narrow, by our tests."], "structure": {"cell": {"a": 3.667, "b": 12.106, "c": 11.931}, "sites": [["Ca", "4a", 0, 0, 0], ["Ca", "4c", 0, 0.4439, 0.25], ["Ca", "8f", 0, 0.2642, 0.604], ["N", "8f", 0, 0.3639, 0.069], ["S", "4c", 0, 0.1111, 0.25]], "relaxed_in": "r²SCAN", "starting_structure": "a calculated one from the Alexandria database"}, "values": {"conductivity_W_per_m_K": 4.2, "conductivity_by_axis_W_per_m_K": {"a": 5.4, "b": 3.6, "c": 3.7}, "isotopically_pure_conductivity_W_per_m_K": 4.3, "conductivity_in_100_nm_grains_W_per_m_K": 3.4, "conductivity_by_axis_within_one_100_nm_grain_W_per_m_K": {"a": 4.7, "b": 2.6, "c": 2.8}, "frequency_below_which_heat_is_carried_in_100_nm_grains_cm-1": {"50%": 103, "90%": 249}, "percent_of_heat_by_the_lowest_three_branches_in_100_nm_grains": 46, "lattice_thermal_diffusivity_mm2_per_s": 2.2, "isochoric_heat_capacity_MJ_per_m3_K": 1.92, "heat_carriers": {"median_free_path_nm": 14, "median_speed_km_per_s": 3.3, "median_lifetime_ps": 4.1, "percent_of_heat_capacity_that_carries_half_the_heat": 1.7}, "frequency_below_which_heat_is_carried_cm-1": {"50%": 84, "90%": 218}, "percent_of_heat_by_frequency_cm-1": {"0 to 50": 23, "50 to 100": 35, "100 to 150": 19, "150 to 200": 11, "200 to 250": 5, "250 to 300": 3, "over 300": 5}, "percent_of_heat_by_branch": {"1": 15, "2": 21, "3": 19, "4": 6, "5": 7, "6": 2, "7 to 42": 29}, "modes_that_carry_the_most_heat": [{"branch": 3, "at": "q = (0, 1/5, 0)", "equivalent_wavevectors": 2, "frequency_cm-1": 38, "speed_km_per_s": 6.9, "lifetime_ps": 30, "percent_of_heat": 2.9}, {"branch": 3, "at": "q = (0, 0, 1/5)", "equivalent_wavevectors": 2, "frequency_cm-1": 37, "speed_km_per_s": 6.6, "lifetime_ps": 29, "percent_of_heat": 2.7}, {"branch": 3, "at": "q = (0, 1/5, 1/5)", "equivalent_wavevectors": 4, "frequency_cm-1": 54, "speed_km_per_s": 6.7, "lifetime_ps": 15, "percent_of_heat": 2.5}, {"branch": 2, "at": "q = (1/13, 1/5, 0)", "equivalent_wavevectors": 4, "frequency_cm-1": 39, "speed_km_per_s": 4.3, "lifetime_ps": 27, "percent_of_heat": 2.1}, {"branch": 2, "at": "q = (1/13, 1/5, 1/5)", "equivalent_wavevectors": 8, "frequency_cm-1": 46, "speed_km_per_s": 4.2, "lifetime_ps": 16, "percent_of_heat": 2.0}, {"branch": 2, "at": "q = (0, 1/5, 1/5)", "equivalent_wavevectors": 4, "frequency_cm-1": 29, "speed_km_per_s": 3.5, "lifetime_ps": 33, "percent_of_heat": 1.6}, {"branch": 3, "at": "q = (1/13, 0, 0)", "equivalent_wavevectors": 2, "frequency_cm-1": 52, "speed_km_per_s": 7.2, "lifetime_ps": 10, "percent_of_heat": 1.5}, {"branch": 3, "at": "q = (1/13, 0, 1/5)", "equivalent_wavevectors": 4, "frequency_cm-1": 59, "speed_km_per_s": 6.6, "lifetime_ps": 8.0, "percent_of_heat": 1.5}], "heat_capacity_weighted_anharmonic_linewidth_percent_of_frequency": 2.5, "cubic_forces_at_classical_thermal_displacements_percent_of_harmonic": 16, "four_phonon_percent_of_heat_carrying_phonons_scattering": 10, "tunnelling_percent_of_conductivity": 10}, "ground_state": {"method": "r²SCAN", "program": "dft", "energy_above_hull_meV_per_atom": 17, "magnetic_order": "none"}, "notes_on_the_results": {"notes": ["The conductivity would be 12% higher without four-phonon scattering, and 2% lower in the relaxation-time approximation.", "Our own correction for the longest sound waves, which phono3py's mesh samples poorly, gives 10% of the conductivity.", "The grains' walls are taken to scatter every phonon. The conductivity in grains includes 0.42 W/(m K) of tunnelling, which was calculated again with the walls' scattering added to the modes' widths. The values by axis within one grain include tunnelling.", "Tunnelling isn't calculated again for the mean values without four-phonon scattering and with one isotope of each element, but is held at 0.41 W/(m K).", "By the fitted force constants, the lowest optical mode at Γ is 73 cm⁻¹, moving the atoms mostly along a, with 76% of its kinetic energy on Ca (64% on Ca3 and 12% on Ca1) and 24% on N; and the lowest mode of the waves that double the cell, at q = (0, 0, 1/2), is 45 cm⁻¹, moving the atoms mostly along a, with 73% of its kinetic energy on Ca (42% on Ca3 and 16% on Ca1), 15% on N and 12% on S. A mode can be low because its atoms are heavy, so these shares needn't show which atom is held most loosely.", "A separate calculation of its harmonic spectrum, by frozen waves, found no imaginary mode at its own wavevectors."]}, "run_times": {"this_property": ["Drawing of randomly displaced supercells: 1 s on 4 vCPUs (AMD EPYC).", "r²SCAN single point, 100 runs: from 7 s (42 atoms, 10 k-points) to 32 s (70 atoms, 16 k-points) on 16 vCPUs (AMD EPYC), summing to 28 min.", "r²SCAN single point, 4 runs (42 atoms, 2×2×2 k-mesh): 23 to 26 s each on 4 vCPUs (AMD EPYC), summing to 97 s.", "r²SCAN DFPT permittivity and Born charges with their ground state (14 atoms, 80 k-points, further k-points of its own for the field's response): 35 s on 16 vCPUs (AMD EPYC).", "phono3py and FourPhonon, phonon Boltzmann transport with three-phonon scattering and randomly sampled four-phonon processes, after a fit of force constants to given forces (14 atoms, 650 three-phonon q-points): 4.3 min on 16 vCPUs (Intel Xeon).", "Together these used 8.9 vCPU-hours."]}}